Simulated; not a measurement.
{"material": "amorphous Zr₆₂Ba₃₈ oxide", "family": "amorphous high-κ oxides", "design": {"base": "Zr", "second": "Ba", "second_percent": 38, "third": null, "third_percent": 0, "fourth": null, "fourth_percent": 0, "nitrogen": 0}, "nominal_atomic_percent": {"Ba": 14.5, "O": 61.83, "Zr": 23.66}, "method": "One cell of this glass, which learned potentials quenched from the melt and DFT then relaxed. One cell's values scatter about the glass's. Springs kept the hot anions from pairing. So fast a quench leaves more disorder than a real glass has, and the composition may really crystallise or unmix. VASP then calculated the cells in r²SCAN+rVV10 at one k-point, without spin. A learned potential proposes how the ions follow a strain or a field, and directions in which it slides are pinned. That can leave one cell's modulus a fifth too high. The moduli are Voigt's averages, an upper bound. Neighbours are counted within 1.32 times the cation's usual distance to its three nearest anions, and their means are over the cations. The mean bond length averages each kind of bond's median. The formation energy is from the elements' crystals and molecules, with no correction. The electrons' responses are plain r²SCAN's. The spectrum is of independent electrons on a finer mesh, with the empty bands raised by HSE06's shift. Tauc's line is fitted where α is 30,000 to 200,000 per cm, and no gap is given where it ends well below the cells' lowest transitions. The index is at 633 nm, from ε∞ in a finite field, with that spectrum's dispersion.", "check_against_measurements": {"summary": "Against measurements on dense films and bulk glasses of oxides and oxynitrides, this method's mean error, and its root-mean-square error in a change, were: density 1% low and 5% (45 cases); Young's modulus 18% low and 21% (29 cases); index 1% high and 3% (34 cases); dielectric constant κ 3% low and 37% (76 cases); Tauc gap 13% low and 23% (31 cases, and 1 with no value). Over amorphous materials of all sorts, they were 1% high and 2% for 50 bond lengths, and 1% high and 13% for 53 coordination numbers. No formation energy or thermal conductivity was compared.", "properties": {"density": {"bar": "met", "least_change_taken_as_resolved": "12%"}, "Young's modulus": {"bar": "missed, with an error in a change of 21% (23% among films), against a bar of 11% and 64% for predicting no change", "least_change_taken_as_resolved": "26%"}, "refractive index": {"bar": "missed, with an error in a change of 4.1% among films, against a bar of 3.5% and 19% for predicting no change", "least_change_taken_as_resolved": "7%"}, "dielectric constant κ": {"bar": "missed, with an error in a change of 37% (45% among films), against a bar of 15% and 90% for predicting no change", "least_change_taken_as_resolved": "57%"}, "Tauc gap": {"bar": "missed, with an error in a change of 23%, against a bar of 9% and 39% for predicting no change", "least_change_taken_as_resolved": "26%"}, "mean bond length": {"bar": "missed, with an error in a change of 2.7% among films, against a bar of 2% and 22% for predicting no change", "least_change_taken_as_resolved": "4%"}, "mean coordination number": {"bar": "missed, with an error in a change of 13% (15% among films), against a bar of 10% and 69% for predicting no change", "least_change_taken_as_resolved": "17%"}}}, "known_limit": "In the comparison with measurements, five of nine films with much La or Zr had a calculated κ of 1.6 to 1.8 times the measured one, though two of LaLuO₃ had a third too little. So a rise in κ that comes from adding either may not be real.", "atoms_in_the_cell": {"Ba": 15, "O": 63, "Zr": 24}, "density_g_per_cm3": 5.207, "youngs_modulus_gpa": 85.59, "mean_coordination": 6.282, "mean_bond_length_angstrom": 2.375, "formation_energy_ev_per_atom": -3.526, "static_dielectric_constant": 16.688, "refractive_index": 1.977, "tauc_gap_ev": 5.272, "bulk_modulus_gpa": 77.783, "shear_modulus_gpa": 32.504, "electronic_dielectric_constant": 3.788, "hse06_gap_between_levels_at_gamma_ev": 4.937, "failures": [], "structure_from_the_learned_potential": {"cubic_cell_side_angstrom": 11.909, "positions_angstrom": {"Ba": [[0.548, 5.816, 0.584], [4.826, 7.181, 0.285], [1.337, 1.269, 7.995], [9.48, 2.609, 2.494], [11.546, 4.499, 5.598], [6.535, 9.956, 9.501], [8.55, 7.697, 2.9], [2.627, 9.111, 2.781], [4.147, 3.555, 6.503], [10.696, 10.83, 8.889], [7.483, 1.025, 6.655], [7.751, 4.805, 5.646], [10.562, 2.566, 10.29], [1.685, 1.019, 3.759], [2.502, 9.503, 9.814]], "O": [[3.366, 5.585, 8.048], [6.182, 4.628, 7.839], [2.815, 6.699, 2.025], [2.085, 4.019, 11.245], [8.755, 9.19, 7.958], [9.518, 9.67, 1.355], [11.44, 8.948, 6.99], [10.084, 7.042, 0.704], [7.206, 4.036, 11.865], [8.165, 7.962, 5.479], [9.302, 11.233, 5.992], [7.133, 6.36, 1.128], [5.884, 11.806, 4.694], [2.611, 5.211, 4.949], [7.948, 11.289, 2.521], [10.71, 0.657, 3.788], [1.711, 4.044, 2.085], [10.621, 0.121, 1.0], [2.508, 10.414, 0.341], [8.884, 10.415, 10.759], [10.132, 6.426, 7.446], [4.465, 4.505, 1.198], [3.725, 2.867, 3.091], [10.135, 4.37, 0.259], [8.301, 7.624, 10.694], [0.436, 2.24, 5.723], [2.236, 1.053, 0.955], [6.268, 2.777, 5.186], [8.533, 5.175, 9.71], [6.492, 2.225, 9.887], [0.975, 5.792, 7.134], [5.802, 10.093, 6.863], [0.458, 3.569, 8.759], [4.233, 11.492, 10.295], [0.289, 11.423, 6.146], [10.321, 1.221, 7.889], [9.468, 2.72, 5.443], [10.344, 9.242, 4.101], [8.238, 4.832, 3.134], [5.344, 5.383, 3.618], [6.019, 8.977, 4.0], [4.659, 8.154, 9.69], [6.574, 2.534, 2.211], [3.745, 1.299, 5.349], [0.446, 0.435, 10.421], [0.599, 10.727, 2.415], [5.038, 9.858, 1.345], [4.544, 1.837, 11.748], [5.109, 0.796, 7.743], [5.408, 5.567, 10.238], [4.706, 0.28, 2.405], [4.621, 7.261, 6.4], [10.628, 7.985, 9.597], [1.853, 8.232, 7.689], [11.807, 9.718, 11.386], [6.853, 7.358, 7.862], [2.944, 10.563, 4.931], [2.75, 10.864, 7.526], [1.768, 8.118, 5.059], [8.595, 1.565, 0.138], [3.319, 2.786, 8.973], [1.054, 6.403, 9.864], [6.523, 11.856, 0.112]], "Zr": [[2.574, 6.758, 6.26], [6.635, 2.025, 0.219], [0.657, 11.484, 0.288], [4.121, 11.606, 0.492], [8.719, 5.69, 11.791], [5.058, 6.614, 8.508], [3.34, 5.077, 3.034], [0.038, 7.221, 8.201], [1.47, 9.822, 6.253], [4.615, 1.424, 9.558], [10.67, 1.102, 5.867], [6.745, 4.26, 9.697], [8.794, 7.303, 8.698], [8.582, 11.47, 0.521], [2.966, 3.026, 0.844], [4.275, 11.444, 6.197], [5.22, 1.776, 3.829], [6.091, 10.694, 2.932], [1.931, 4.638, 9.308], [6.485, 4.694, 2.145], [10.611, 10.815, 2.86], [10.017, 8.731, 11.495], [6.239, 8.431, 5.949], [9.665, 9.311, 6.026]]}}, "structure_relaxed_by_dft": {"cubic_cell_side_angstrom": 11.879, "positions_angstrom": {"Ba": [[0.537, 5.805, 0.569], [4.804, 7.188, 0.294], [1.342, 1.258, 7.999], [9.479, 2.607, 2.471], [11.696, 4.517, 5.264], [6.486, 9.945, 9.434], [8.499, 7.689, 2.881], [2.593, 9.093, 2.776], [4.178, 3.578, 6.463], [10.665, 10.798, 8.848], [7.506, 0.974, 6.644], [7.873, 4.794, 5.686], [10.454, 2.585, 10.211], [1.71, 0.961, 3.771], [2.453, 9.446, 9.818]], "O": [[3.331, 5.573, 8.021], [6.185, 4.65, 7.827], [2.772, 6.688, 1.999], [2.136, 4.016, 11.257], [8.727, 9.202, 7.908], [9.479, 9.659, 1.344], [11.408, 8.904, 6.953], [10.055, 7.036, 0.716], [7.179, 4.032, 11.862], [8.161, 7.88, 5.458], [9.311, 11.195, 5.83], [7.089, 6.355, 1.132], [5.889, 11.783, 4.677], [2.58, 5.183, 4.928], [7.994, 11.301, 2.558], [10.77, 0.71, 3.766], [1.671, 4.035, 2.119], [10.574, 0.146, 1.03], [2.469, 10.371, 0.353], [8.85, 10.405, 10.716], [10.056, 6.393, 7.429], [4.464, 4.485, 1.23], [3.711, 2.868, 3.118], [10.105, 4.36, 0.274], [8.262, 7.614, 10.681], [0.485, 2.258, 5.734], [2.213, 1.033, 0.984], [6.308, 2.774, 5.182], [8.517, 5.166, 9.704], [6.467, 2.215, 9.885], [0.916, 5.75, 7.035], [5.798, 10.039, 6.799], [0.472, 3.526, 8.806], [4.213, 11.449, 10.295], [0.289, 11.402, 6.17], [10.172, 1.208, 7.828], [9.531, 2.771, 5.341], [10.352, 9.158, 4.063], [8.244, 4.862, 3.131], [5.315, 5.424, 3.623], [6.055, 8.967, 3.957], [4.624, 8.134, 9.669], [6.571, 2.535, 2.237], [3.766, 1.298, 5.378], [0.407, 0.452, 10.406], [0.557, 10.688, 2.419], [5.001, 9.827, 1.358], [4.517, 1.83, 11.728], [5.148, 0.723, 7.769], [5.371, 5.55, 10.224], [4.681, 0.286, 2.419], [4.605, 7.209, 6.369], [10.588, 7.974, 9.556], [1.837, 8.184, 7.668], [11.773, 9.7, 11.345], [6.815, 7.393, 7.859], [2.932, 10.54, 4.923], [2.748, 10.818, 7.525], [1.75, 8.09, 5.032], [8.558, 1.575, 0.112], [3.325, 2.784, 8.911], [1.041, 6.359, 9.821], [6.493, 11.814, 0.201]], "Zr": [[2.553, 6.737, 6.252], [6.603, 2.027, 0.246], [0.625, 11.463, 0.307], [4.084, 11.562, 0.508], [8.685, 5.686, 11.776], [5.036, 6.592, 8.488], [3.328, 5.081, 3.026], [0.005, 7.152, 8.158], [1.461, 9.787, 6.247], [4.601, 1.412, 9.547], [10.672, 1.149, 5.826], [6.725, 4.251, 9.689], [8.752, 7.303, 8.677], [8.562, 11.45, 0.52], [2.959, 2.999, 0.894], [4.276, 11.398, 6.2], [5.229, 1.774, 3.846], [6.105, 10.691, 2.905], [1.957, 4.588, 9.321], [6.471, 4.696, 2.178], [10.536, 10.807, 2.892], [9.983, 8.717, 11.459], [6.229, 8.364, 5.901], [9.645, 9.271, 5.98]]}}, "run_times": ["melt and quench on the learned potential PET-MAD-S 1.6 (with VASP's single points, to correct its pressure), 6 runs (100 to 102 atoms): 8,282 to 8,746 s each on 4 vCPUs (AMD EPYC).", "r²SCAN+rVV10 relaxation in VASP, 6 runs (100 to 102 atoms): 699 to 2,907 s each on 16 vCPUs (AMD EPYC, Intel Xeon).", "r²SCAN response to a field in VASP, 4 runs (100 to 102 atoms): 1,677 to 3,424 s each on 16 vCPUs (AMD EPYC, Intel Xeon).", "r²SCAN+rVV10 force constants in VASP, 4 runs (100 to 102 atoms): 740 to 1,029 s each on 16 vCPUs (AMD EPYC, Intel Xeon).", "r²SCAN+rVV10 elastic constants in VASP, 6 runs (100 to 102 atoms): 1,202 to 2,801 s each on 16 vCPUs (AMD EPYC, Intel Xeon).", "HSE06 levels in VASP, 4 runs (100 to 102 atoms): 238 to 634 s each on 16 vCPUs (AMD EPYC).", "r²SCAN optical spectrum in VASP, 4 runs (100 to 102 atoms): 773 to 1,175 s each on 16 vCPUs (AMD EPYC, Intel Xeon)."]}